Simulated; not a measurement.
{"formula": "V3Mo2Pd", "space_group": "P4/mmm", "property": "magnetocrystalline anisotropy and orbital moments", "method": {"name": "r²SCAN with spin–orbit coupling, in the projected form, by second variation, summed by tetrahedra", "program": "dft", "known_error": "On 20 ferromagnetic metals in our tests, given their measured structures and orders, it had the measured easy direction for 16 and the anisotropy constant within a factor of two for 10, but another order can reverse its sign. r²SCAN has no unique form for spins that can tilt. On 60 random magnets with small cells, in the DFT code but with smearing, older PAW data and coarser k-meshes, the spin–orbit part in its multicollinear form, which we trust less, differed from the projected form's by a median of 21%, and had the other sign for 6. In the projected form, second variation came within 10% of self-consistent runs for 56 of the 58 of those that had both."}, "notes": ["In the calculated order, spins are parallel out to 5.42 Å, and opposed in all of the V2–V2 pairs at 5.90 Å and in none at 6.16 Å. An element's sites are numbered as they come in the structure. The real crystal's pattern can be another.", "The anisotropy is for 0 K, and includes the dipolar energy. We haven't tested the orbital moments against measurements.", "The remaining notes are on the crystal's structure and ground state.", "r²SCAN can give a metal moments that are too large, or that the real one lacks, and can choose the wrong order."], "structure": {"cell": {"a": 3.078, "c": 9.129}, "sites": [["V", "1a", 0, 0, 0], ["V", "2g", 0, 0, 0.3229], ["Mo", "2h", 0.5, 0.5, 0.1683], ["Pd", "1d", 0.5, 0.5, 0.5]], "relaxed_in": "r²SCAN", "starting_structure": "a calculated one from the Alexandria database"}, "values": {"anisotropy_constant_MJ_per_m3": -0.16, "anisotropy_energy_meV_per_magnetic_atom": -0.043, "easy_plane_at_right_angles_to": "c", "direction_is_clear_of_the_k_point_error": true, "orbital_moments_μB": {"spins along c": {"V2": -0.016, "Mo": -0.003, "Pd": 0.006}, "spins along a": {"V2": -0.015, "Mo": -0.003, "Pd": 0.001}}}, "ground_state": {"method": "r²SCAN", "program": "dft", "energy_above_hull_meV_per_atom": 50, "magnetic_order": "antiferromagnetic"}, "notes_on_the_results": {"notes": ["Spin–orbit coupling is added to the collinear state by second variation. In r²SCAN the spin moments within atomic spheres are V2 ±0.92, Mo ±0.25, Pd ±0.11 μB.", "The spins lie in the plane at right angles to c. Along c they cost 0.043 meV per magnetic atom more, so K = −0.159 MJ/m³, to within about 0.031 from the k-points and how they are summed.", "In meV per magnetic atom, the energy along a less that along c is made of −0.046 from spin–orbit coupling in second variation with smearing, +0.014 from removing the smearing and −0.011 from the dipolar fields between the atoms (without a sample's shape). Half the change in each element's spin–orbit energy is V −0.011, Mo −0.035, Pd −0.001. That splits what two elements cause together equally between them, and would add up to the first part if second order were exact.", "Orbital moments are means over a site's atoms, projected on orthogonalised (Löwdin) atomic orbitals, in second variation, and positive where parallel to the atom's spin.", "The dipolar part is summed over the spin density of the run without spin–orbit coupling. It leaves out each atom's field on itself, taking an atom to be all the points that lie nearest to it. With touching spheres as the atoms, it would be −0.0109 meV per magnetic atom, in place of −0.0111.", "In its projected form, r²SCAN sees the spin density only along the direction that is being tested, so a tilt of the spins away from that direction has no exchange field.", "The finest k-mesh has 1,936 points. The directions' energies are summed on it by tetrahedra, which have no smearing but converge more slowly with the k-mesh. The density, the spin and orbital moments and the elements' shares have a Gaussian smearing of 0.1 eV. The PAW data and the cutoff, of 495 eV, are the defaults of the DFT code."]}, "run_times": {"this_property": ["r²SCAN single point (12 atoms, 242 k-points, spin-polarised): 36 s on 4 vCPUs (Intel Xeon).", "NumPy and SciPy, dipolar sum over the spin density: 8 s on 4 vCPUs (Intel Xeon).", "r²SCAN single point with force-theorem magnetic anisotropy, continued from the converged state, 2 runs (12 atoms, 242 k-points, spin-polarised): 1.9 min and 5.3 min (1,936-point k-mesh for the non-self-consistent bands) on 4 vCPUs (Intel Xeon).", "Together these used 32 vCPU-minutes."]}}